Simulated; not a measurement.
{"formula": "Ba2Zr6BCl17", "space_group": "I4/m", "property": "effective masses", "method": {"name": "r²SCAN+rVV10 without spin–orbit coupling or phonons, as the bare bands' conductivity masses, averaged over each edge's carriers at 300 K", "program": "The DFT code and BoltzTraP2 26.3.1"}, "notes": ["A carrier's mass is the harmonic mean over directions.", "The distance to the next band is the least at one k-point, among the states within 0.1 eV of the edge.", "Coordinates of k are in the reciprocal axes of the conventional cell.", "The remaining notes are on the crystal's structure and ground state.", "The gap of a halide in r²SCAN+rVV10 is typically 25 to 35% too narrow, by our tests."], "caution": "Some of these results are doubtful; see the notes after them.", "structure": {"cell": {"a": 11.404, "c": 9.893}, "sites": [["Ba", "4d", 0, 0.5, 0.25], ["Zr", "4e", 0, 0, 0.2342], ["Zr", "8h", 0.0741, 0.187, 0], ["B", "2a", 0, 0, 0], ["Cl", "2b", 0, 0, 0.5], ["Cl", "8h", 0.1249, 0.7106, 0], ["Cl", "8h", 0.1444, 0.4093, 0], ["Cl", "16i", 0.0827, 0.2088, 0.2557]], "relaxed_in": "r²SCAN+rVV10", "starting_structure": "a measured one from the Crystallography Open Database"}, "values": {"electron_mass_mₑ": 4.0, "electron_masses_by_direction_mₑ": {"in the ab plane": 2.9, "along c": 14}, "electron_density_of_states_mass_mₑ": 4.0, "effective_density_of_conduction_states_at_300_K_per_cm3": 2e+20, "conduction_bottom_at": "zone-boundary point k = (1, 0, 0)", "distance_to_the_next_conduction_band_eV": 0.82, "hole_mass_mₑ": 2.6, "hole_masses_by_direction_mₑ": {"in the ab plane": 36, "along c": 0.9}, "hole_density_of_states_mass_mₑ": 13, "effective_density_of_valence_states_at_300_K_per_cm3": 1.2e+21, "valence_top_at": "near k = (0.25, 0.42, 0.44)", "distance_to_the_next_valence_band_eV": 0.0}, "ground_state": {"method": "r²SCAN+rVV10", "program": "dft", "energy_above_hull_meV_per_atom": 0, "magnetic_order": "none"}, "notes_on_the_results": {"on_the_method": {"known_error": "We have no test on bands as narrow as its electrons', whose masses depend strongly on the functional, and whose real carriers often hop as small polarons, while in our tests the holes' masses of nine semiconductors were 13% off HSE06's."}}, "run_times": {"this_property": ["r²SCAN+rVV10 single point with band energies, 6 runs (26 atoms, 3×3×3 k-mesh): from 21 s (bands at 18 k-points) to 60 s (bands at 320 k-points) on 16 vCPUs, summing to 4.1 min.", "r²SCAN+rVV10 single point with band energies (26 atoms, 3×3×3 k-mesh, bands at 1 k-point): 16 s on 4 vCPUs (AMD EPYC).", "BoltzTraP2, band interpolation and Boltzmann transport (26 atoms, 4 bands, 483 irreducible k-points): 9 s on 4 vCPUs (AMD EPYC).", "Together these used 68 vCPU-minutes."]}}